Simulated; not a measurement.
{"formula": "SrZnF4", "space_group": "Cmc2_1", "property": "dielectric response", "method": {"name": "r²SCAN perturbation theory, at 0 K", "program": "dft", "known_error": "In our tests against measurements, in r²SCAN, electronic permittivities of main-group and closed-shell compounds were typically 4% too high (65 crystals), and static ones under 20 were 4% off (85, mostly measured at room temperature)."}, "notes": ["The indices and the reflectance, at normal incidence, hold well below the gap and above the vibrations, and the polarisability is by Clausius and Mossotti's relation. A single permittivity is a mean over directions, and the single index and the reflectance follow from the mean electronic permittivity. The principal indices are listed lowest first, and the birefringence is their spread.", "Tensors have x along a and y in the plane of a and b, and a Born tensor is that of the atom at its site's listed position, with a row for each direction of the field. An element's sites are numbered in the structure's order.", "The listed frequencies are harmonic, at Γ and transverse, with each degenerate set given once. Stability away from Γ wasn't calculated.", "The static permittivity is for a cell that keeps its shape, so it leaves out any part from a piezoelectric strain.", "The remaining notes are on the crystal's structure and ground state.", "The gap of a halide in r²SCAN is typically 25 to 35% too narrow, by our tests."], "values": {"static_permittivity": 10.9, "electronic_permittivity": 2.28, "ionic_permittivity": 8.64, "refractive_index": 1.51, "principal_refractive_indices": [1.498, 1.512, 1.525], "birefringence": 0.027, "reflectance_below_the_gap": 0.041, "electronic_polarisability_Å3_per_formula_unit": 5.87, "static_permittivity_tensor": [[7.97, 0, 0], [0, 15.8, 0], [0, 0, 8.98]], "electronic_permittivity_tensor": [[2.32, 0, 0], [0, 2.24, 0], [0, 0, 2.28]], "born_charges_e": [{"site": "Sr", "mean": 2.46, "tensor": [[2.62, 0, 0], [0, 2.29, 0.19], [0, 0.16, 2.46]]}, {"site": "Zn", "mean": 2.23, "tensor": [[2.25, 0, 0], [0, 2.2, 0], [0, -0.05, 2.22]]}, {"site": "F1", "mean": -1.16, "tensor": [[-1.68, 0, 0], [0, -0.81, -0.09], [0, -0.1, -0.99]]}, {"site": "F2", "mean": -1.2, "tensor": [[-1.13, 0, 0], [0, -1.31, -0.06], [0, -0.08, -1.16]]}, {"site": "F3", "mean": -1.17, "tensor": [[-1.13, 0, 0], [0, -1.04, -0.13], [0, -0.15, -1.33]]}, {"site": "F4", "mean": -1.16, "tensor": [[-0.94, 0, 0], [0, -1.32, -0.28], [0, -0.28, -1.21]]}], "infrared_active_frequencies_cm-1": [65, 88, 97, 110, 110, 153, 159, 163, 173, 184, 192, 196, 209, 227, 234, 255, 257, 265, 273, 313, 318, 344, 409, 421, 437, 445, 482], "permittivity_that_each_adds": [3.07, 0.26, 0.61, 0.32, 0.36, 0.03, 0.01, 0.77, 0.14, 0.23, 0.11, 0.1, 0.04, 1.16, 0.2, 0.1, 0.49, 0.11, 0.0, 0.03, 0.04, 0.22, 0.02, 0.03, 0.04, 0.12, 0.02], "other_optical_frequencies_cm-1": [91, 135, 167, 213, 275, 440], "highest_polar_longitudinal_frequency_cm-1": 506}, "measured": ["Measured on SrZnF4 (I41/a): refractive index 1.455 (at 589 nm, mean index of uniaxial crystal).", "Measured on SrZnF4 (I41/a): refractive index 1.455 (at 589 nm)."], "structure": {"cell": {"a": 4.013, "b": 14.542, "c": 5.621}, "sites": [["Sr", "4a", 0, 0.1598, 0], ["Zn", "4a", 0, 0.415, 0.0525], ["F", "4a", 0, 0.0856, 0.5807], ["F", "4a", 0, 0.2966, 0.2541], ["F", "4a", 0, 0.3338, 0.7694], ["F", "4a", 0, 0.4624, 0.4048]], "relaxed_in": "r²SCAN", "starting_structure": "a calculated one from the Alexandria database"}, "ground_state": {"method": "r²SCAN", "program": "dft", "energy_above_hull_meV_per_atom": 15, "magnetic_order": "none"}, "notes_on_the_results": {"notes": ["Of the 8.64 that the ions add to the mean permittivity, 3.07 comes from the vibration at 65 cm⁻¹ (kinetic energy 49% Sr, 38% F and 13% Zn), 1.16 from that at 227 cm⁻¹ (76% F and 17% Sr) and 0.77 from that at 163 cm⁻¹ (54% F, 26% Zn and 19% Sr). The polar vibrations' mean frequency, weighted by what each adds and taken over inverse squares, is 94 cm⁻¹.", "The lowest optical vibration's kinetic energy is 49% Sr, 38% F and 13% Zn, and the highest one's 95% F."]}, "run_times": {"this_property": ["r²SCAN DFPT Γ-point phonons, permittivity and Born charges with their ground state (12 atoms, 60 k-points, further k-points of its own for the field's response): 28 s on 16 vCPUs (Intel Xeon)."]}}